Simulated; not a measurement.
{"formula": "NiRh6Pt", "space_group": "C2/m", "property": "relaxed structure and formation energy", "method": {"name": "r²SCAN", "program": "dft", "known_error": "On magnetic metals in our tests, it missed measured formation enthalpies by 0.08 eV per atom and volumes by 2% on average. Its competing phases and elements may have used any of our builds. Put on one zero, their energies agreed within 0.13 meV per atom in nine of ten, but about one magnetic run in fifty ended in another state."}, "notes": ["A learned potential took the relaxation's first steps, and DFT finished it. No distortion of lower symmetry was looked for, except any that an order of spins or orbitals brings, so the crystal may be unstable against one.", "The values with spin–orbit coupling rest on a further run, with no atom moved and the spins started along c. All the others leave it out.", "The hull is built from a list of measured and predicted phases of these elements, in the same method. Most of those were relaxed by a learned potential and then loosely by DFT, which in a few left the potential's cell as it was.", "In our tests the cohesive energies of 22 transition metals missed by 0.4 eV per atom on average, and a compound carries its elements' errors in proportion.", "The states at the Fermi level are averaged over about 0.1 eV.", "A label such as Rh1 counts that element's sites, in the structure's order.", "The formation energy is relative to ferromagnetic fcc Ni, fcc Rh and fcc Pt.", "Our list of phases has no other structure of this formula, so none was compared.", "r²SCAN can give a metal moments that are too large, or that the real one lacks, and can choose the wrong order."], "structure": {"cell": {"a": 8.48, "b": 3.789, "c": 7.576, "beta": 116.53}, "sites": [["Ni", "2a", 0, 0, 0], ["Rh", "4i", 0.2457, 0, 0.3677], ["Rh", "4i", 0.2526, 0, 0.8807], ["Rh", "4i", 0.5002, 0, 0.7554], ["Pt", "2c", 0, 0, 0.5]], "relaxed_in": "r²SCAN", "before_relaxation": {"source": "a calculated one from the Alexandria database", "space_group": "C2/m", "cell": {"a": 8.573, "b": 3.828, "c": 7.666, "beta": 116.45}, "sites": [["Ni", "2a", 0, 0, 0], ["Rh", "4i", 0.2459, 0, 0.3679], ["Rh", "4i", 0.2529, 0, 0.8806], ["Rh", "4i", 0.4999, 0, 0.7542], ["Pt", "2c", 0, 0, 0.5]]}}, "values": {"formation_energy_eV_per_atom": 0.004, "energy_above_hull_meV_per_atom": 37, "cohesive_energy_eV_per_atom": 5.37, "band_gap_eV": 0.0, "states_at_fermi_level_per_eV_per_atom": 1.29, "unenhanced_sommerfeld_coefficient_mJ_per_K2_per_mol_of_atoms": 3.05, "density_g_per_cm3": 13.28, "volume_Å3_per_atom": 13.61, "magnetic_order": "antiferromagnetic", "kind_of_order_is_decided_in_this_method": true, "net_moment_μB_per_formula_unit": 0.0, "formation_energy_with_spin_orbit_eV_per_atom": 0.001, "band_gap_with_spin_orbit_eV": 0.0, "states_at_fermi_level_with_spin_orbit_per_eV_per_atom": 1.29, "dimensions_of_bonding": 3, "is_polar": false, "nearest_neighbours_Å": {"Rh–Rh": 2.61, "Ni–Rh": 2.63, "Rh–Pt": 2.69}, "neighbours": {"Ni": "12 Rh (2 at 2.63, 4 at 2.65 and 6 at 2.67 Å) [cuboctahedron]", "Rh1": "1 Ni at 2.63 Å, 8 Rh at 2.66 to 2.76 Å and 3 Pt (1 at 2.69 and 2 at 2.70 Å) [cuboctahedron]", "Rh2": "8 Rh at 2.61 to 2.69 Å, 3 Ni at 2.67 Å and 1 Pt at 2.72 Å [cuboctahedron]", "Rh3": "8 Rh at 2.61 to 2.76 Å, 2 Ni at 2.65 Å and 2 Pt at 2.71 Å [cuboctahedron]", "Pt": "12 Rh at 2.69 to 2.72 Å [cuboctahedron]"}, "shortest_distances_of_other_pairs_Å": {"Ni–Pt": 3.79, "Ni–Ni": 3.79, "Pt–Pt": 3.79}, "lowest_mixture_of_other_formulas": [{"formula": "Rh", "share_of_atoms": 0.75}, {"formula": "NiPt", "space_group": "P4/mmm", "share_of_atoms": 0.25, "formation_energy_eV_per_atom": -0.132, "structure_is_from": "the Materials Project"}], "energy_above_that_mixture_meV_per_atom": 37}, "run_times": {"relaxation_and_ground_state": ["The learned potential PET-OMat, first guess at the structure, which DFT may not use (8 atoms): 8 s on 4 vCPUs (AMD EPYC).", "r²SCAN single point, 2 runs (8 atoms): 15 s (98 k-points, spin-polarised) and 17 s (480 k-points, light settings) on 4 vCPUs.", "r²SCAN single point, 14 runs (spin-polarised): from 15 s (8 atoms, 480 k-points, light settings) to 6.3 min (32 atoms, 240 k-points) on 16 vCPUs, summing to 14 min.", "r²SCAN relaxation, 7 runs (spin-polarised): from 25 s (8 atoms, 400 k-points, 5 steps) to 2.1 min (32 atoms, 240 k-points, 3 steps) on 16 vCPUs, summing to 6.9 min.", "r²SCAN single point with band energies (16 atoms, 480 k-points, bands at 315 k-points, spin-polarised): 1.9 min on 16 vCPUs (Intel Xeon).", "r²SCAN single point with density of states (16 atoms, 96 k-points, 768-point k-mesh for the density of states, spin-polarised): 77 s on 16 vCPUs (Intel Xeon).", "r²SCAN+SOC single point with density of states (16 atoms, 96 k-points, 768-point k-mesh for the density of states): 2.4 min on 16 vCPUs (AMD EPYC).", "Together these used 7.2 vCPU-hours."]}}